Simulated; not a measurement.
{"formula": "HfMo2", "space_group": "I4/mmm", "property": "relaxed structure and formation energy", "method": {"name": "r²SCAN", "program": "dft", "known_error": "On alloys and other crystals with few anions or none in our tests, it missed measured formation enthalpies by 0.05 eV per atom and volumes by 1.5% on average. Its competing phases and elements may have used any of our builds. Put on one zero, their energies agreed within 0.13 meV per atom in nine of ten, but about one magnetic run in fifty ended in another state."}, "notes": ["A learned potential took the relaxation's first steps, and DFT finished it. No distortion of lower symmetry was looked for, except any that an order of spins or orbitals brings, so the crystal may be unstable against one.", "The values with spin–orbit coupling rest on a further run, with no atom moved. All the others leave it out.", "The hull is built from a list of measured and predicted phases of these elements, in the same method. Most of those were relaxed by a learned potential and then loosely by DFT, which in a few left the potential's cell as it was.", "In our tests the cohesive energies of 22 transition metals missed by 0.4 eV per atom on average, and a compound carries its elements' errors in proportion.", "The states at the Fermi level are averaged over about 0.1 eV.", "The formation energy is relative to hcp Hf and bcc Mo."], "values": {"formation_energy_eV_per_atom": -0.117, "energy_above_hull_meV_per_atom": 48, "cohesive_energy_eV_per_atom": 5.99, "band_gap_eV": 0.0, "states_at_fermi_level_per_eV_per_atom": 0.62, "unenhanced_sommerfeld_coefficient_mJ_per_K2_per_mol_of_atoms": 1.46, "density_g_per_cm3": 11.87, "volume_Å3_per_atom": 17.27, "magnetic_order": "none", "formation_energy_with_spin_orbit_eV_per_atom": -0.121, "band_gap_with_spin_orbit_eV": 0.0, "states_at_fermi_level_with_spin_orbit_per_eV_per_atom": 0.63, "dimensions_of_bonding": 3, "is_polar": false, "nearest_neighbours_Å": {"Mo–Mo": 2.68, "Hf–Mo": 2.9}, "neighbours": {"Hf": "10 Mo (8 at 2.90 and 2 at 3.22 Å) and 4 Hf at 3.21 Å", "Mo": "8 Mo (4 at 2.68 and 4 at 3.21 Å) and 5 Hf (4 at 2.90 and 1 at 3.22 Å)"}, "lowest_mixture_of_other_formulas": [{"formula": "HfMo3", "space_group": "Immm", "share_of_atoms": 0.889, "formation_energy_eV_per_atom": -0.055, "structure_is_by_analogy": true}, {"formula": "Hf", "share_of_atoms": 0.111}], "energy_above_that_mixture_meV_per_atom": -69}, "measured": ["Measured on HfMo2 (Laves): band gap 0 eV (a metal, no gap).", "Measured on HfMo2 (hP24 (Ni2Mn type), P63/mmc): band gap 0 eV (a metal, no gap).", "Measured on HfMo2 (phase not stated): density 11.5 g/cm³ (approximate).", "Measured on HfMo2 (Fd-3m): formation enthalpy -19.2 kJ/mol (powder, high-temperature direct synthesis calorimetry).", "Measured on HfMo2 (Fd-3m): formation enthalpy -19.2 kJ/mol, or -0.06633 eV/atom (powder, high-temperature direct synthesis calorimetry).", "Measured on HfMo2 (Fd-3m): volume 17.93 Å³/atom (diffraction).", "Measured on HfMo2 (Fd-3m): volume 18.13 Å³/atom (diffraction).", "Measured on HfMo2 (Fd-3m): volume 17.90 Å³/atom (diffraction)."], "structure": {"cell": {"a": 3.212, "c": 10.044}, "sites": [["Hf", "2a", 0, 0, 0], ["Mo", "4e", 0, 0, 0.3207]], "relaxed_in": "r²SCAN", "before_relaxation": {"source": "a calculated one from the Alexandria database", "space_group": "I4/mmm", "cell": {"a": 3.225, "c": 10.056}, "sites": [["Hf", "2a", 0, 0, 0], ["Mo", "4e", 0, 0, 0.3214]]}}, "notes_on_the_results": {"notes": ["The crystal lies 48 meV per atom above another structure of this formula, a measured one (COD 1522747) in space group Fd-3m. That structure has a formation energy of −0.166 eV per atom and 17.9 Å³ per atom, and is listed with 6 atoms in its primitive cell. On its own mesh of k-points, that structure's gap is zero in r²SCAN.", "No lower state came from starting with parallel spins."]}, "run_times": {"relaxation_and_ground_state": ["The learned potential PET-MAD, first guess at the structure, which DFT may not use (3 atoms): 10 s on 4 vCPUs (AMD EPYC).", "r²SCAN single point, 4 runs (3 atoms): from 5 s (800 k-points, light settings) to 10 s (800 k-points, spin-polarised, light settings) on 4 vCPUs (Intel Xeon), summing to 33 s.", "r²SCAN relaxation (3 atoms, 800 k-points, 6 steps): 11 s on 4 vCPUs (Intel Xeon).", "r²SCAN relaxation (3 atoms, 3,969 k-points, 6 steps): 9 s on 16 vCPUs (Intel Xeon).", "r²SCAN single point with band energies (3 atoms, 864 k-points, bands at 348 k-points): 14 s on 4 vCPUs (Intel Xeon).", "r²SCAN single point with density of states (3 atoms, 3,087 k-points): 17 s on 4 vCPUs (Intel Xeon).", "r²SCAN+SOC single point with density of states (3 atoms, 3,087 k-points): 14 s on 16 vCPUs (Intel Xeon).", "Together these used 12 vCPU-minutes."]}}